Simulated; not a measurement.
{"formula": "LaScGeO5", "space_group": "C2/c", "property": "band gap", "method": {"name": "HSE06, without phonons or spin–orbit coupling, but for the values that name the coupling", "program": "dft"}, "values": {"band_gap_eV": 5.68, "gap_type": "direct", "valence_top_at": "Γ", "conduction_bottom_at": "Γ", "least_direct_gap_eV": 5.68, "band_gap_with_spin_orbit_eV": 5.68}, "structure": {"cell": {"a": 6.872, "b": 9.302, "c": 7.276, "beta": 111.63}, "sites": [["La", "4e", 0, 0.3281, 0.25], ["Sc", "4a", 0, 0, 0], ["Ge", "4e", 0, 0.6785, 0.25], ["O", "4e", 0, 0.087, 0.25], ["O", "8f", 0.1109, 0.2124, 0.6165], ["O", "8f", 0.1757, 0.4372, 0.9249]], "relaxed_in": "r²SCAN", "starting_structure": "a calculated one from the Alexandria database"}, "ground_state": {"method": "r²SCAN", "program": "dft", "energy_above_hull_meV_per_atom": 9, "band_gap_eV": 4.56, "magnetic_order": "none"}, "notes_on_the_results": {"notes": ["Spin–orbit coupling doesn't change the gap in r²SCAN on this structure, and so is taken not to change HSE06's."], "on_the_method": {"known_error": "In our tests on crystals other than halides to which it gave 4 to 6 eV, HSE06 missed 14 measured band gaps by 0.4 eV on average, nearly always too narrow, and 28 edges of absorption by as much, either way."}}, "run_times": {"this_property": ["HSE06 single point with band energies (16 atoms, 24 k-points, bands at 3 k-points): 16 s on 16 vCPUs (AMD EPYC).", "r²SCAN+SOC single point with band energies (16 atoms, 45 k-points, with a search for the band edges over many further k-points): 25 s on 16 vCPUs (AMD EPYC).", "Together these used 11 vCPU-minutes.", "Of these, the runs added for a study of the band edges with spin–orbit coupling (methods run: r²SCAN+SOC) used 6.7 vCPU-minutes.", "A calculation may also rest on runs that weren't added for it."]}}